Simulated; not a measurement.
{"formula": "Sr2ScAlTe5", "space_group": "Cmc2_1", "property": "band gap", "method": {"name": "HSE06, without phonons or spin–orbit coupling, but for the values that name the coupling", "program": "dft", "known_error": "In our tests on 150 semiconductors to which it gave 1 to 4 eV, HSE06 missed the measured gap by 0.3 eV on average, and was up to about 1 eV too narrow in ionic ones."}, "notes": ["The change that spin–orbit coupling makes to the gap is from HSE06 made self-consistent with it.", "In our tests on 16 gaps under 4 eV, HSE06 with the coupling was 0.2 eV narrower than measured on average, and it can be 1 eV narrower in an ionic crystal.", "Coordinates of k are in the reciprocal axes of the conventional cell."], "values": {"band_gap_eV": 1.67, "gap_type": "indirect", "valence_top_at": "Γ", "conduction_bottom_at": "zone-boundary point k = (0, 1, 0)", "least_direct_gap_eV": 1.78, "least_direct_gap_at": "Γ", "band_gap_with_spin_orbit_eV": 1.42, "least_direct_gap_with_spin_orbit_eV": 1.54}, "structure": {"cell": {"a": 4.298, "b": 19.541, "c": 13.684}, "sites": [["Sr", "4a", 0, 0.1199, 0], ["Sr", "4a", 0, 0.127, 0.3622], ["Sc", "4a", 0, 0.2069, 0.6571], ["Al", "4a", 0, 0.4366, 0.2521], ["Te", "4a", 0, 0.0487, 0.6401], ["Te", "4a", 0, 0.2923, 0.0147], ["Te", "4a", 0, 0.308, 0.3111], ["Te", "4a", 0, 0.3523, 0.6787], ["Te", "4a", 0, 0.5008, 0.4148]], "relaxed_in": "r²SCAN+rVV10", "starting_structure": "a calculated one from the Alexandria database"}, "ground_state": {"method": "r²SCAN+rVV10", "program": "dft", "energy_above_hull_meV_per_atom": 16, "band_gap_eV": 1.24, "band_gap_with_spin_orbit_eV": 1.01, "magnetic_order": "none"}, "run_times": {"this_property": ["HSE06 single point with band energies (18 atoms, 24 k-points, bands at 2 k-points): 40 s on 32 vCPUs (AMD EPYC).", "HSE06 single point with band energies (18 atoms, 10 k-points, bands at 1 k-point): 25 s on 16 vCPUs (AMD EPYC).", "HSE06+SOC single point with band energies (18 atoms, 10 k-points, bands at 1 k-point): 94 s on 32 vCPUs (AMD EPYC).", "Together these used 78 vCPU-minutes."]}}